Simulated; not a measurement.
{"formula": "LaPtZn", "space_group": "P-62m", "property": "relaxed structure and formation energy", "method": {"name": "r²SCAN", "program": "our DFT code", "known_error": "On alloys and other crystals with few anions or none in our tests, it missed measured formation enthalpies by 0.05 eV per atom and volumes by 1.5% on average. Its competing phases and elements may have used any of our builds. Put on one zero, their energies agreed within 0.13 meV per atom in nine of ten, but about one magnetic run in fifty ended in another state."}, "notes": ["A learned potential took the relaxation's first steps, and DFT finished it. No distortion of lower symmetry was looked for, except any that an order of spins or orbitals brings, so the crystal may be unstable against one.", "The values with spin–orbit coupling rest on a further run, with no atom moved. All the others leave it out. In our tests on six compounds, our DFT code and VASP differed by 0.01 eV per atom on average in the coupling's effect on the formation energy.", "The hull is built from a list of measured and predicted phases of these elements, in the same method. Most of those were relaxed by a learned potential and then loosely by DFT, which in a few left the potential's cell as it was.", "In our tests the cohesive energies of 22 transition metals missed by 0.4 eV per atom on average, and a compound carries its elements' errors in proportion.", "The states at the Fermi level are averaged over about 0.1 eV.", "A label such as Pt1 counts that element's sites, in the structure's order.", "The formation energy is relative to double hcp La, fcc Pt and hcp Zn."], "values": {"formation_energy_eV_per_atom": -0.963, "energy_above_hull_meV_per_atom": 9, "cohesive_energy_eV_per_atom": 4.66, "band_gap_eV": 0.0, "states_at_fermi_level_per_eV_per_atom": 0.71, "unenhanced_sommerfeld_coefficient_mJ_per_K2_per_mol_of_atoms": 1.67, "density_g_per_cm3": 10.16, "volume_Å3_per_atom": 21.75, "magnetic_order": "none", "formation_energy_with_spin_orbit_eV_per_atom": -0.942, "band_gap_with_spin_orbit_eV": 0.0, "states_at_fermi_level_with_spin_orbit_per_eV_per_atom": 0.69, "dimensions_of_bonding": 3, "is_polar": false, "nearest_neighbours_Å": {"Pt–Zn": 2.66, "La–Pt": 3.03}, "neighbours": {"La": "5 Pt (4 at 3.03 and 1 at 3.08 Å), 6 Zn (2 at 3.35 and 4 at 3.36 Å) and 4 La at 3.90 Å", "Pt1": "6 Zn at 2.66 Å and 3 La at 3.08 Å", "Pt2": "3 Zn at 2.94 Å and 6 La at 3.03 Å", "Zn": "4 Pt (2 at 2.66 and 2 at 2.94 Å), 2 Zn at 2.98 Å and 6 La (2 at 3.35 and 4 at 3.36 Å)"}, "lowest_mixture_of_other_formulas": [{"formula": "La3Pt4Zn4", "space_group": "Immm", "share_of_atoms": 0.458, "formation_energy_eV_per_atom": -0.963, "structure_is_from": "the Materials Project"}, {"formula": "LaPt", "space_group": "Cmcm", "share_of_atoms": 0.333, "formation_energy_eV_per_atom": -1.273, "structure_is_from": "the Materials Project"}, {"formula": "LaZn4", "space_group": "Cmcm", "share_of_atoms": 0.208, "formation_energy_eV_per_atom": -0.372, "structure_is_from": "the Materials Project"}], "energy_above_that_mixture_meV_per_atom": -20}, "structure": {"cell": {"a": 7.457, "c": 4.066}, "sites": [["La", "3f", 0.4124, 0, 0], ["Pt", "1a", 0, 0, 0], ["Pt", "2d", "1/3", "2/3", 0.5], ["Zn", "3g", 0.7692, 0, 0.5]], "relaxed_in": "r²SCAN", "before_relaxation": {"source": "a calculated one from the Open Quantum Materials Database", "space_group": "P-62m", "cell": {"a": 7.489, "c": 4.071}, "sites": [["La", "3f", 0.4117, 0, 0], ["Pt", "1a", 0, 0, 0], ["Pt", "2d", "1/3", "2/3", 0.5], ["Zn", "3g", 0.7643, 0, 0.5]]}}, "notes_on_the_results": {"notes": ["The crystal lies 9 meV per atom above another structure of this formula, one built by analogy with a form of CePtZn, in space group Pnma. That structure has a formation energy of −0.972 eV per atom and 21.4 Å³ per atom, and is listed with 12 atoms in its primitive cell. On its own mesh of k-points, that structure's gap is zero in r²SCAN.", "The relaxed crystal is itself among the listed phases, one built by analogy with a form of LaNiZn.", "No lower state came from starting with parallel or opposed spins."]}, "run_times": {"relaxation_and_ground_state": ["The learned potential PET-MAD, first guess at the structure, which DFT may not use (9 atoms): 14 s on 4 vCPUs (Intel Xeon).", "Our DFT code, r²SCAN single point, 10 runs (9 atoms): from 12 s (225 k-points, light settings) to 31 s (225 k-points, spin-polarised, light settings) on 4 vCPUs (AMD EPYC), summing to 3.1 min.", "Our DFT code, r²SCAN single point, 4 runs (18 atoms, spin-polarised, light settings): from 14 s (5×5×5 k-mesh) to 30 s (180 k-points) on 16 vCPUs (AMD EPYC), summing to 98 s.", "Our DFT code, r²SCAN relaxation (9 atoms, 225 k-points, 4 steps): 24 s on 4 vCPUs (AMD EPYC).", "Our DFT code, r²SCAN single point with band energies (9 atoms, 270 k-points, bands at 120 k-points): 16 s on 16 vCPUs (AMD EPYC).", "Our DFT code, r²SCAN single point with density of states (9 atoms, 112 k-points, 896-point k-mesh for the density of states): 22 s on 4 vCPUs (AMD EPYC).", "Our DFT code, r²SCAN+SOC single point with density of states (9 atoms, 112 k-points, 896-point k-mesh for the density of states): 26 s on 16 vCPUs (AMD EPYC).", "Together these used 54 vCPU-minutes."]}}